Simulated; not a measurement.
{"formula": "Mn2SiB2", "space_group": "Cmmm", "property": "Bader charges", "method": {"name": "r²SCAN, with Bader's analysis of the density", "program": "our DFT code", "known_error": "In our tests on over 100 crystals, our DFT code's and VASP's mean charges of an element differed by 0.01 e in the median, and by about 0.3 e at most, in perchlorates, where our DFT code's match a calculation with all the electrons."}, "notes": ["A Bader charge is not an oxidation state: in a salt it's usually smaller, and in an alloy it also counts how the atoms share the space.", "Our own script averages the atoms' charges, and gives any maximum of the density on a bond between two like atoms of a non-metal or metalloid to those atoms.", "Electrons between the atoms, as in an electride, count as an atom's unless the density has a maximum there.", "The remaining notes are on the crystal's structure and ground state.", "r²SCAN can give a metal moments that are too large, or that the real one lacks, and can choose the wrong order."], "structure": {"cell": {"a": 2.98, "b": 10.294, "c": 2.963}, "sites": [["Mn", "4i", 0, 0.1357, 0], ["Si", "2c", 0.5, 0, 0.5], ["B", "4j", 0, 0.295, 0.5]], "relaxed_in": "r²SCAN", "starting_structure": "a calculated one from the Open Quantum Materials Database"}, "values": {"mean_charges_e": {"Mn": 0.62, "Si": 0.46, "B": -0.85}, "mean_basin_volumes_Å3": {"Mn": 9.1, "Si": 11.0, "B": 8.1}}, "ground_state": {"method": "r²SCAN", "program": "our DFT code", "energy_above_hull_meV_per_atom": 77, "magnetic_order": "antiferromagnetic"}, "run_times": {"this_property": ["Our DFT code, r²SCAN single point with Bader charges (10 atoms, 1,120 k-points, spin-polarised): 25 s on 16 vCPUs (AMD EPYC)."]}}